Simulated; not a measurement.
{"material": "P4/mmm FePt(100) on P6/mmm LaGa₂(0001)", "family": "joints between two conductors", "design": {"substrate": "LaGa2", "film": "FePt", "fit": 1}, "method": "One abrupt interface between two stoichiometric slabs in vacuum, at 0 K, with the film strained to the substrate. Indices are on the axes of each space group's standard setting. Each crystal was relaxed beforehand in r²SCAN+rVV10 in VASP. The learned potential PET-MAD ranked its faces and endings, and with D3 chose the arrangement, and but for magnetic metals and some other magnets set the film's thinning and inner displacements and each slab's far face, which DFT holds as they are. r²SCAN+rVV10 in our DFT code (PAW, 480 eV, dipole correction) relaxed up to 6 Å on each side of the interface, and the same atoms of each slab alone, for up to three pairs of endings. The values are those of the pair with the highest work of separation less the cost of its two cuts, which is the potential's less what the bare slabs gain in DFT.", "check_against_measurements": {"summary": "The works were compared with published values for 30 pairs. The 6 pairs of solid elements, whose values rest on estimated surface energies, were 0.27 J/m² off (root mean square), but the 24 of a metal on a carbide, nitride or boride, mostly measured as liquid drops and then raised by 28% (the median by which the solid metals' calculated surface energies exceed their liquids' measured surface tensions), were 1.3 J/m² too high on average, and their differences hardly beat predicting none (1.15 against 1.26 J/m²). The work functions of 41 faces, nearly all of elements, were 0.31 eV off, and 0.11 eV too low on average. Works between other compounds, and the distance, are unchecked. About a fifth of the library was added after this comparison: most of its magnets, ordered alloys and semimetals, every crystal of over 24 atoms, and those with Pr, Nd or a noble gas.", "properties": {"work of separation": {"bar": "missed, with an error in a change of 1.18 J/m², against a bar of 0.45 and 1.44 for predicting no change", "least_change_taken_as_resolved": "1.45 J/m²"}, "contact potential": {"bar": "missed, with an error in a change of 0.41 eV, against a bar of 0.30 and 0.82 for predicting no change", "least_change_taken_as_resolved": "0.45 eV"}}}, "warnings": ["Nothing tests how far the two crystals would react in time, or whether this interface could be grown. Other faces, endings or oxygen contents can give very different values."], "substrate": {"formula": "LaGa2", "space_group": "P6/mmm", "lattice_lengths_A": [4.283, 4.283, 4.457], "face": "(0001)", "cells_in_the_ending": 1, "outer_planes_before_relaxing": "La, Ga₂ at 2.2 Å", "on_the_relaxed_bare_face": "each element's outermost atom lies at a depth of 0.0 Å for La and 2.0 Å for Ga", "bare_work_function_eV": 3.45}, "film": {"formula": "FePt", "space_group": "P4/mmm", "lattice_lengths_A": [2.727, 2.727, 3.709], "face": "(100)", "cells_in_the_ending": 1, "outer_planes_before_relaxing": "Pt, Fe at 1.4 Å, Pt at 2.7 Å", "on_the_relaxed_bare_face": "each element's outermost atom lies at a depth of 0.0 Å for Pt and 1.2 Å for Fe", "note": "The lattice lengths are the unstrained crystal's, and the bare levels the strained film's.", "bare_work_function_eV": 4.57}, "fit": "6 cells of FePt(100) on 4 of LaGa₂(0001), with [001] along [1-100], in 63.5 Å² and 96 atoms; the film is strained by +4.7% and +0.0% in the plane and −2.6% along its normal", "values": {"work_of_separation_J_per_m2": 4.01, "shortest_distance_across_A": 2.88, "contact_potential_eV": 1.12}, "standard_errors": {"work_of_separation_J_per_m2": 0.7, "contact_potential_eV": 0.69, "shortest_distance_across_A": 0.21}, "definitions": {"work_of_separation_J_per_m2": "The energy to part the interface into two relaxed slabs, with the film still strained.", "shortest_distance_across_A": "The shortest distance between an atom of the substrate and one of the film.", "contact_potential_eV": "The film's work function less the substrate's, on the bare faces that join.", "standard_errors": "Rough allowances for tied endings, a field in a slab, charge in r²SCAN's bands or a semimetal's gap on the k-mesh. They aren't statistical, and leave out the method's own error."}, "search": ["the learned potential PET-MAD, with D3's dispersion, relaxed 32 placings of 4 pairs of endings, and has a work of separation of 4.00 J/m² for this one", "LaGa₂ ends, before relaxing and in one cell of its face, in La, Ga₂ at 2.2 Å", "FePt ends, before relaxing and in one cell of its face, in Pt, Fe at 1.4 Å, Pt at 2.7 Å", "FePt's (100) is (110) on the fcc-like axes that are often used for it", "the potential has no spin, and was given Cr in place of Fe", "in the search, ferromagnetic FePt kept its bulk's structure throughout"], "other_endings": ["in the same DFT with LaGa₂ ending in Ga₂, La at 2.2 Å, which ranks 0.31 J/m² behind: contact potential +0.24 eV and work of separation 3.74 J/m², with a bare work function of 4.32 eV for LaGa₂ and Pt–Ga nearest across (its joined cell's furthest atom, of Ga, moved 0.69 Å)", "in the same DFT with LaGa₂ ending in Ga₂, La at 2.2 Å and FePt ending in Fe, Pt at 1.4 Å, Fe at 2.7 Å, which ranks 1.06 J/m² behind: contact potential −0.27 eV and work of separation 2.60 J/m², with a bare work function of 4.32 eV for LaGa₂, a bare work function of 4.06 eV for FePt and Fe–Ga nearest across (its joined cell's furthest atom, of Ga, moved 0.73 Å; less sure, for an unsettled relaxation)", "another pair of endings ties with the first, in this ranking or in the potential's alone, so its values could have come first"], "bonding": "shortest distance across 2.88 Å (Pt–La, the film's atom first); contacts within 1.17 times their covalent radii and 0.7 Å of both atoms' shortest: Pt–La 22.0 per nm² at 2.88–3.24 Å, Fe–La 7.9 per nm² at 3.32–3.53 Å", "structure": {"cell_A": [[0.0, 7.419, 0.0], [-8.566, 0.0, 0.0], [0.0, 0.0, 38.4]], "symbols": "Ga Ga La Ga Ga La Ga Ga La Ga Ga La Ga Ga La Ga Ga La Ga Ga La Ga Ga La Ga Ga La Ga Ga La Ga Ga La Ga Ga La Fe Pt Fe Pt Fe Pt Fe Pt Fe Pt Fe Pt Fe Pt Fe Pt Fe Pt Fe Pt Fe Pt Fe Pt Fe Pt Fe Pt Fe Pt Fe Pt Fe Pt Fe Pt Fe Pt Fe Pt Fe Pt Fe Pt Fe Pt Fe Pt Fe Pt Fe Pt Fe Pt Fe Pt Fe Pt Fe Pt", "substrate_atoms": 36, "positions_from_the_learned_potential_A": [[-4.28, 2.46, 6.82], [-2.14, 1.23, 6.82], [-4.28, 7.42, 8.72], [-4.28, 2.47, 10.89], [-2.14, 1.24, 10.89], [-4.28, 0.01, 13.08], [-4.28, 2.47, 15.29], [-2.13, 1.24, 15.1], [-4.26, 7.42, 17.55], [-6.42, 6.17, 6.82], [-4.28, 4.94, 6.82], [-6.42, 3.71, 8.72], [-6.42, 6.18, 10.89], [-4.28, 4.95, 10.89], [-6.42, 3.71, 13.08], [-6.44, 6.19, 15.35], [-4.29, 4.96, 15.09], [-6.35, 3.71, 17.6], [-8.56, 2.46, 6.82], [-6.42, 1.23, 6.82], [-8.56, 7.42, 8.72], [-0.0, 2.47, 10.89], [-6.42, 1.24, 10.89], [-8.56, 0.0, 13.08], [-0.0, 2.49, 15.36], [-6.44, 1.24, 15.09], [-0.0, 0.01, 17.61], [-2.14, 6.17, 6.82], [-8.56, 4.94, 6.82], [-2.14, 3.71, 8.72], [-2.14, 6.18, 10.89], [-0.0, 4.95, 10.89], [-2.13, 3.72, 13.08], [-2.13, 6.19, 15.32], [-8.56, 4.94, 15.1], [-2.22, 3.7, 17.59], [-0.05, 3.71, 31.58], [-1.47, 5.56, 30.25], [-0.05, 3.71, 28.92], [-1.47, 5.56, 27.59], [-0.05, 3.71, 26.26], [-1.47, 5.56, 24.93], [-0.05, 3.71, 23.61], [-1.47, 5.56, 22.28], [-0.05, 3.71, 20.95], [-1.47, 5.56, 19.62], [-0.05, 7.41, 31.58], [-1.47, 1.85, 30.25], [-0.05, 7.41, 28.92], [-1.47, 1.85, 27.59], [-0.05, 7.41, 26.26], [-1.47, 1.85, 24.93], [-0.05, 7.41, 23.61], [-1.47, 1.85, 22.28], [-0.05, 7.41, 20.95], [-1.47, 1.85, 19.62], [-2.9, 3.71, 31.58], [-4.33, 5.56, 30.25], [-2.9, 3.71, 28.92], [-4.33, 5.56, 27.59], [-2.9, 3.71, 26.26], [-4.33, 5.56, 24.93], [-2.9, 3.71, 23.61], [-4.33, 5.56, 22.28], [-2.9, 3.71, 20.95], [-4.33, 5.56, 19.62], [-2.9, 7.41, 31.58], [-4.33, 1.85, 30.25], [-2.9, 7.41, 28.92], [-4.33, 1.85, 27.59], [-2.9, 7.41, 26.26], [-4.33, 1.85, 24.93], [-2.9, 7.41, 23.61], [-4.33, 1.85, 22.28], [-2.9, 7.41, 20.95], [-4.33, 1.85, 19.62], [-5.76, 3.71, 31.58], [-7.18, 5.56, 30.25], [-5.76, 3.71, 28.92], [-7.18, 5.56, 27.59], [-5.76, 3.71, 26.26], [-7.18, 5.56, 24.93], [-5.76, 3.71, 23.61], [-7.18, 5.56, 22.28], [-5.76, 3.71, 20.95], [-7.18, 5.56, 19.62], [-5.76, 7.41, 31.58], [-7.18, 1.85, 30.25], [-5.76, 7.41, 28.92], [-7.18, 1.85, 27.59], [-5.76, 7.41, 26.26], [-7.18, 1.85, 24.93], [-5.76, 7.41, 23.61], [-7.18, 1.85, 22.28], [-5.76, 7.41, 20.95], [-7.18, 1.85, 19.62]], "relaxed_positions_A": [[-4.28, 2.46, 6.82], [-2.14, 1.23, 6.82], [-4.28, 7.42, 8.72], [-4.28, 2.47, 10.89], [-2.14, 1.24, 10.89], [-4.28, -0.0, 13.13], [-4.28, 2.46, 15.37], [-2.14, 1.24, 15.26], [-4.25, 7.41, 17.79], [-6.42, 6.17, 6.82], [-4.28, 4.94, 6.82], [-6.42, 3.71, 8.72], [-6.42, 6.18, 10.89], [-4.28, 4.95, 10.89], [-6.42, 3.71, 13.13], [-6.42, 6.18, 15.34], [-4.28, 4.95, 15.28], [-6.38, 3.71, 17.72], [-8.56, 2.46, 6.82], [-6.42, 1.23, 6.82], [-8.56, 7.42, 8.72], [0.0, 2.47, 10.89], [-6.42, 1.24, 10.89], [-8.56, 0.0, 13.12], [0.0, 2.48, 15.33], [-6.42, 1.24, 15.26], [0.0, 0.0, 17.6], [-2.14, 6.17, 6.82], [-8.56, 4.94, 6.82], [-2.14, 3.71, 8.72], [-2.14, 6.18, 10.89], [0.0, 4.95, 10.89], [-2.14, 3.71, 13.13], [-2.14, 6.18, 15.34], [-8.56, 4.94, 15.26], [-2.2, 3.71, 17.73], [-0.05, 3.71, 31.71], [-1.48, 5.56, 30.38], [-0.05, 3.71, 29.05], [-1.48, 5.56, 27.72], [-0.05, 3.71, 26.4], [-1.48, 5.56, 25.07], [-0.05, 3.71, 23.73], [-1.46, 5.56, 22.38], [-0.08, 3.71, 20.82], [-1.51, 5.81, 19.65], [-0.05, 7.42, 31.71], [-1.48, 1.85, 30.38], [-0.05, 7.42, 29.05], [-1.48, 1.85, 27.72], [-0.05, 7.42, 26.4], [-1.48, 1.85, 25.07], [-0.05, 7.42, 23.79], [-1.46, 1.85, 22.38], [-0.03, 7.42, 21.13], [-1.51, 1.61, 19.65], [-2.9, 3.71, 31.71], [-4.33, 5.56, 30.38], [-2.9, 3.71, 29.05], [-4.33, 5.56, 27.72], [-2.9, 3.71, 26.4], [-4.33, 5.56, 25.07], [-2.9, 3.71, 23.78], [-4.33, 5.5, 22.37], [-2.67, 3.71, 21.01], [-4.33, 5.22, 19.65], [-2.9, 7.42, 31.71], [-4.33, 1.85, 30.38], [-2.9, 7.42, 29.05], [-4.33, 1.85, 27.72], [-2.9, 7.42, 26.4], [-4.33, 1.85, 25.07], [-2.91, 7.42, 23.71], [-4.33, 1.92, 22.37], [-3.1, 7.42, 21.0], [-4.33, 2.2, 19.65], [-5.76, 3.71, 31.71], [-7.19, 5.56, 30.38], [-5.76, 3.71, 29.05], [-7.19, 5.56, 27.72], [-5.76, 3.71, 26.4], [-7.19, 5.56, 25.07], [-5.77, 3.71, 23.79], [-7.2, 5.55, 22.38], [-5.96, 3.71, 21.03], [-7.16, 5.76, 19.66], [-5.76, 7.42, 31.71], [-7.19, 1.85, 30.38], [-5.76, 7.42, 29.05], [-7.19, 1.85, 27.72], [-5.76, 7.42, 26.4], [-7.19, 1.85, 25.07], [-5.75, 7.42, 23.7], [-7.2, 1.86, 22.39], [-5.58, 7.42, 20.98], [-7.16, 1.66, 19.66]], "largest_force_eV_per_A": 0.066}, "run_times": ["structure search with the learned potential PET-MAD and D3 (96 atoms): 185 s on 16 vCPUs (AMD EPYC).", "r²SCAN+rVV10 relaxation of a slab in our DFT code (96 atoms): 3,780 s on 16 vCPUs (Intel Xeon).", "r²SCAN+rVV10 relaxation of a slab in our DFT code, 7 runs (36 to 96 atoms): 214 to 10,223 s each on 16 vCPUs (Intel Xeon).", "r²SCAN+rVV10 single point of a slab in our DFT code, 5 runs (36 to 96 atoms): 120 to 14,728 s each on 16 vCPUs (AMD EPYC, Intel Xeon).", "r²SCAN+rVV10 relaxation of a slab in our DFT code, 3 runs (60 to 96 atoms): 87 to 1,714 s each on 16 vCPUs (Intel Xeon).", "r²SCAN+rVV10 single point of a slab in our DFT code, 2 runs (60 atoms): 90 to 109 s each on 16 vCPUs (Intel Xeon)."]}